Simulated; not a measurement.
{"material": "amorphous Ga₀.₆Er₀.₄O₁.₀₉N₀.₂₇ on 4H-SiC", "family": "amorphous insulators on GaN and silicon carbide", "design": {"channel": "4H-SiC", "host": "Ga", "guest": "Er", "share": 0.4, "nitrogen": 0.2}, "what": "one periodic stack of amorphous Ga₀.₆Er₀.₄O₁.₀₉N₀.₂₇ and 4H-SiC(0001), with two interfaces", "formula": "Er18Ga27C120H24N15O57Si120", "method": "Quenched from the melt with the learned potential PET-MAD, and partly relaxed in r²SCAN (our DFT code) with the channel's inner planes held. The barriers use this stack's line-up, HSE06 edges for the channel, and dielectric-dependent PBE0 edges for the vibrating glass. The channel is two mirrored halves, whose backs are capped with hydrogen and face each other across a gap.", "check_against_measurements": {"summary": "Barriers for holes were compared with 18 photoemission values from three groups, mostly of simple oxides on GaN. A change of insulator within one group's values was 0.63 eV off, against 1.03 eV for predicting no change, but among the metal oxides alone it was hardly better than predicting no change. Barriers for electrons failed the same check (1.6 eV off, no better than no change), and oxynitrides, the interface's own dipole and the other properties are unchecked.", "properties": {"barrier for holes": {"bar": "missed, with an error in a change of 0.63 eV, where 0.5 was allowed and predicting no change gives 1.03", "least_change_taken_as_resolved": "0.65 eV"}}, "failed": {"barrier for electrons": "an error in a change of 1.63 eV, against a bar of 0.50 and 1.60 for predicting no change"}}, "known_limit": "Against 12 measured cases on GaN and SiC, ten of this method's conduction edges were within about 0.8 eV, as often high as low. MgO's was about 3 eV too low, and that of an oxide of Al and Ti 1.5 eV too high. So a change in the barrier for electrons between insulators was no better than predicting none. Where our DFT code holds a lanthanide's 4f shell in the core, it uses pslibrary's PAW files with an added f projector. That projector was set by agreement with VASP, so a repeat in VASP isn't wholly independent.", "caveats": ["The learned potential treated Er as Y. DFT has Er with its 4f shell in the core, so the edges leave out any 4f levels.", "By our own rule, a cell is partly crystallised if its cations' strongest Bragg peak is over half a perfect crystal's. Glassy ones have 0.15 to 0.4 of it, and some lie between.", "The hybrid's gaps of these glasses can miss those of real films by about 2 eV either way. Silica's is 9.9 eV against a measured 8.9 (Afanas'ev and Stesmans, 2000), and MgO's barriers on GaN are 2.3 eV for holes and 0.1 for electrons, against a measured 1.2 and 2.8 (Supardan and colleagues, 2019)."], "quench_ps": 13.8, "partly_crystallised": false, "strongest_bragg_peak_of_the_cations": 0.214, "barriers_ev": {"electrons": -0.975, "holes": 2.105}, "r2scan_gap_at_one_k_point_ev": 1.73, "largest_force_left_ev_angstrom": 0.512, "structure_from_learned_potential": {"lattice_angstrom": [[9.228, 5.328, 0.0], [-9.228, 5.328, 0.0], [0.0, 0.0, 45.519]], "sites_fractional": [["Si", 0.0015, 0.5021, 0.6014], ["Si", 0.1702, 0.8403, 0.6007], ["Si", 0.0003, 0.0005, 0.6036], ["Si", 0.1646, 0.333, 0.6015], ["Si", 0.335, 0.6698, 0.6044], ["Si", 0.3429, 0.1761, 0.6029], ["Si", 0.5025, 0.5061, 0.6028], ["Si", 0.6704, 0.8337, 0.6029], ["Si", 0.5028, 0.0005, 0.6036], ["Si", 0.6689, 0.3323, 0.6024], ["Si", 0.8351, 0.6621, 0.6028], ["Si", 0.8311, 0.1682, 0.6016], ["C", 0.17, 0.6709, 0.5889], ["C", 0.3384, 0.0053, 0.5886], ["C", 0.1687, 0.1672, 0.5891], ["C", 0.3326, 0.5028, 0.5889], ["C", 0.5018, 0.8332, 0.5897], ["C", 0.5053, 0.3398, 0.5884], ["C", 0.6711, 0.669, 0.5886], ["C", 0.8351, 0.0015, 0.5889], ["C", 0.6647, 0.165, 0.5879], ["C", 0.8348, 0.4986, 0.5879], ["C", 1.0, 0.8338, 0.5887], ["C", 0.9996, 0.3345, 0.5879], ["Si", 0.1675, 0.6673, 0.547], ["Si", 0.3347, 0.0014, 0.547], ["Si", 0.167, 0.1665, 0.5472], ["Si", 0.3332, 0.5008, 0.5472], ["Si", 0.5001, 0.833, 0.5475], ["Si", 0.5007, 0.3345, 0.5471], ["Si", 0.6675, 0.6671, 0.5471], ["Si", 0.8337, 1.0, 0.5472], ["Si", 0.6657, 0.166, 0.5468], ["Si", 0.8331, 0.4996, 0.5467], ["Si", 0.9996, 0.8335, 0.547], ["Si", 0.9997, 0.3336, 0.5466], ["C", 0.1667, 0.5, 0.533], ["C", 0.3333, 0.8333, 0.533], ["C", 0.1667, 1.0, 0.533], ["C", 0.3333, 0.3333, 0.533], ["C", 0.5, 0.6667, 0.533], ["C", 0.5, 0.1667, 0.533], ["C", 0.6667, 0.5, 0.533], ["C", 0.8333, 0.8333, 0.533], ["C", 0.6667, 1.0, 0.533], ["C", 0.8333, 0.3333, 0.533], ["C", 0.0, 0.6667, 0.533], ["C", 0.0, 0.1667, 0.533], ["Si", 0.1667, 0.5, 0.4914], ["Si", 0.3333, 0.8333, 0.4914], ["Si", 0.1667, 1.0, 0.4914], ["Si", 0.3333, 0.3333, 0.4914], ["Si", 0.5, 0.6667, 0.4914], ["Si", 0.5, 0.1667, 0.4914], ["Si", 0.6667, 0.5, 0.4914], ["Si", 0.8333, 0.8333, 0.4914], ["Si", 0.6667, 1.0, 0.4914], ["Si", 0.8333, 0.3333, 0.4914], ["Si", 0.0, 0.6667, 0.4914], ["Si", 0.0, 0.1667, 0.4914], ["C", 0.1667, 0.6667, 0.4776], ["C", 0.3333, 0.0, 0.4776], ["C", 0.1667, 0.1667, 0.4776], ["C", 0.3333, 0.5, 0.4776], ["C", 0.5, 0.8333, 0.4776], ["C", 0.5, 0.3333, 0.4776], ["C", 0.6667, 0.6667, 0.4776], ["C", 0.8333, 0.0, 0.4776], ["C", 0.6667, 0.1667, 0.4776], ["C", 0.8333, 0.5, 0.4776], ["C", 0.0, 0.8333, 0.4776], ["C", 0.0, 0.3333, 0.4776], ["Si", 0.1667, 0.6667, 0.4361], ["Si", 0.3333, 0.0, 0.4361], ["Si", 0.1667, 0.1667, 0.4361], ["Si", 0.3333, 0.5, 0.4361], ["Si", 0.5, 0.8333, 0.4361], ["Si", 0.5, 0.3333, 0.4361], ["Si", 0.6667, 0.6667, 0.4361], ["Si", 0.8333, 0.0, 0.4361], ["Si", 0.6667, 0.1667, 0.4361], ["Si", 0.8333, 0.5, 0.4361], ["Si", 0.0, 0.8333, 0.4361], ["Si", 0.0, 0.3333, 0.4361], ["C", 1.0, 0.5, 0.4224], ["C", 0.1667, 0.8333, 0.4224], ["C", 0.0, 0.0, 0.4224], ["C", 0.1667, 0.3333, 0.4224], ["C", 0.3333, 0.6667, 0.4224], ["C", 0.3333, 0.1667, 0.4224], ["C", 0.5, 0.5, 0.4224], ["C", 0.6667, 0.8333, 0.4224], ["C", 0.5, 1.0, 0.4224], ["C", 0.6667, 0.3333, 0.4224], ["C", 0.8333, 0.6667, 0.4224], ["C", 0.8333, 0.1667, 0.4224], ["Si", 1.0, 0.5, 0.3808], ["Si", 0.1667, 0.8333, 0.3808], ["Si", 0.0, 0.0, 0.3808], ["Si", 0.1667, 0.3333, 0.3808], ["Si", 0.3333, 0.6667, 0.3808], ["Si", 0.3333, 0.1667, 0.3808], ["Si", 0.5, 0.5, 0.3808], ["Si", 0.6667, 0.8333, 0.3808], ["Si", 0.5, 1.0, 0.3808], ["Si", 0.6667, 0.3333, 0.3808], ["Si", 0.8333, 0.6667, 0.3808], ["Si", 0.8333, 0.1667, 0.3808], ["C", 0.1667, 0.6667, 0.3669], ["C", 0.3333, 0.0, 0.3669], ["C", 0.1667, 0.1667, 0.3669], ["C", 0.3333, 0.5, 0.3669], ["C", 0.5, 0.8333, 0.3669], ["C", 0.5, 0.3333, 0.3669], ["C", 0.6667, 0.6667, 0.3669], ["C", 0.8333, 0.0, 0.3669], ["C", 0.6667, 0.1667, 0.3669], ["C", 0.8333, 0.5, 0.3669], ["C", 0.0, 0.8333, 0.3669], ["C", 0.0, 0.3333, 0.3669], ["H", 0.1667, 0.6667, 0.3434], ["H", 0.3333, 0.0, 0.3434], ["H", 0.1667, 0.1667, 0.3434], ["H", 0.3333, 0.5, 0.3434], ["H", 0.5, 0.8333, 0.3434], ["H", 0.5, 0.3333, 0.3434], ["H", 0.6667, 0.6667, 0.3434], ["H", 0.8333, 0.0, 0.3434], ["H", 0.6667, 0.1667, 0.3434], ["H", 0.8333, 0.5, 0.3434], ["H", 0.0, 0.8333, 0.3434], ["H", 0.0, 0.3333, 0.3434], ["Si", 0.9984, 0.4997, 0.9997], ["Si", 0.1594, 0.8306, 0.998], ["Si", 0.9993, 0.0015, 0.0005], ["Si", 0.1686, 0.3373, 1.0], ["Si", 0.3306, 0.6684, 0.9988], ["Si", 0.3375, 0.1681, 0.0001], ["Si", 0.4998, 0.5041, 0.9981], ["Si", 0.6724, 0.8366, 0.9984], ["Si", 0.5005, 0.9991, 0.9998], ["Si", 0.6655, 0.3358, 0.0004], ["Si", 0.8294, 0.6603, 0.9998], ["Si", 0.8325, 0.171, 0.0035], ["C", 0.1647, 0.668, 0.0131], ["C", 0.331, 0.9981, 0.0124], ["C", 0.1694, 0.1681, 0.0133], ["C", 0.334, 0.5035, 0.0132], ["C", 0.5014, 0.833, 0.0127], ["C", 0.4986, 0.3363, 0.0133], ["C", 0.6659, 0.6671, 0.0131], ["C", 0.8345, 0.0027, 0.0145], ["C", 0.6631, 0.1674, 0.0147], ["C", 0.8333, 0.4985, 0.0146], ["C", 0.9966, 0.8327, 0.0132], ["C", 0.0024, 0.3366, 0.0145], ["Si", 0.1663, 0.6671, 0.0548], ["Si", 0.3326, 0.9994, 0.0548], ["Si", 0.1674, 0.167, 0.0552], ["Si", 0.3339, 0.5011, 0.0548], ["Si", 0.5004, 0.833, 0.0546], ["Si", 0.4996, 0.3342, 0.0551], ["Si", 0.6663, 0.6667, 0.0547], ["Si", 0.8332, 0.9996, 0.0556], ["Si", 0.6656, 0.1666, 0.0557], ["Si", 0.8336, 0.4999, 0.0555], ["Si", 0.9994, 0.833, 0.0549], ["Si", 0.0011, 0.3346, 0.0556], ["C", 0.1667, 0.5, 0.069], ["C", 0.3333, 0.8333, 0.069], ["C", 0.1667, 1.0, 0.069], ["C", 0.3333, 0.3333, 0.069], ["C", 0.5, 0.6667, 0.069], ["C", 0.5, 0.1667, 0.069], ["C", 0.6667, 0.5, 0.069], ["C", 0.8333, 0.8333, 0.069], ["C", 0.6667, 1.0, 0.069], ["C", 0.8333, 0.3333, 0.069], ["C", 0.0, 0.6667, 0.069], ["C", 0.0, 0.1667, 0.069], ["Si", 0.1667, 0.5, 0.1106], ["Si", 0.3333, 0.8333, 0.1106], ["Si", 0.1667, 1.0, 0.1106], ["Si", 0.3333, 0.3333, 0.1106], ["Si", 0.5, 0.6667, 0.1106], ["Si", 0.5, 0.1667, 0.1106], ["Si", 0.6667, 0.5, 0.1106], ["Si", 0.8333, 0.8333, 0.1106], ["Si", 0.6667, 1.0, 0.1106], ["Si", 0.8333, 0.3333, 0.1106], ["Si", 0.0, 0.6667, 0.1106], ["Si", 0.0, 0.1667, 0.1106], ["C", 0.1667, 0.6667, 0.1245], ["C", 0.3333, 0.0, 0.1245], ["C", 0.1667, 0.1667, 0.1245], ["C", 0.3333, 0.5, 0.1245], ["C", 0.5, 0.8333, 0.1245], ["C", 0.5, 0.3333, 0.1245], ["C", 0.6667, 0.6667, 0.1245], ["C", 0.8333, 0.0, 0.1245], ["C", 0.6667, 0.1667, 0.1245], ["C", 0.8333, 0.5, 0.1245], ["C", 0.0, 0.8333, 0.1245], ["C", 0.0, 0.3333, 0.1245], ["Si", 0.1667, 0.6667, 0.166], ["Si", 0.3333, 0.0, 0.166], ["Si", 0.1667, 0.1667, 0.166], ["Si", 0.3333, 0.5, 0.166], ["Si", 0.5, 0.8333, 0.166], ["Si", 0.5, 0.3333, 0.166], ["Si", 0.6667, 0.6667, 0.166], ["Si", 0.8333, 0.0, 0.166], ["Si", 0.6667, 0.1667, 0.166], ["Si", 0.8333, 0.5, 0.166], ["Si", 0.0, 0.8333, 0.166], ["Si", 0.0, 0.3333, 0.166], ["C", 1.0, 0.5, 0.1797], ["C", 0.1667, 0.8333, 0.1797], ["C", 0.0, 0.0, 0.1797], ["C", 0.1667, 0.3333, 0.1797], ["C", 0.3333, 0.6667, 0.1797], ["C", 0.3333, 0.1667, 0.1797], ["C", 0.5, 0.5, 0.1797], ["C", 0.6667, 0.8333, 0.1797], ["C", 0.5, 1.0, 0.1797], ["C", 0.6667, 0.3333, 0.1797], ["C", 0.8333, 0.6667, 0.1797], ["C", 0.8333, 0.1667, 0.1797], ["Si", 1.0, 0.5, 0.2213], ["Si", 0.1667, 0.8333, 0.2213], ["Si", 0.0, 0.0, 0.2213], ["Si", 0.1667, 0.3333, 0.2213], ["Si", 0.3333, 0.6667, 0.2213], ["Si", 0.3333, 0.1667, 0.2213], ["Si", 0.5, 0.5, 0.2213], ["Si", 0.6667, 0.8333, 0.2213], ["Si", 0.5, 1.0, 0.2213], ["Si", 0.6667, 0.3333, 0.2213], ["Si", 0.8333, 0.6667, 0.2213], ["Si", 0.8333, 0.1667, 0.2213], ["C", 0.1667, 0.6667, 0.2351], ["C", 0.3333, 0.0, 0.2351], ["C", 0.1667, 0.1667, 0.2351], ["C", 0.3333, 0.5, 0.2351], ["C", 0.5, 0.8333, 0.2351], ["C", 0.5, 0.3333, 0.2351], ["C", 0.6667, 0.6667, 0.2351], ["C", 0.8333, 0.0, 0.2351], ["C", 0.6667, 0.1667, 0.2351], ["C", 0.8333, 0.5, 0.2351], ["C", 0.0, 0.8333, 0.2351], ["C", 0.0, 0.3333, 0.2351], ["H", 0.1667, 0.6667, 0.2586], ["H", 0.3333, 0.0, 0.2586], ["H", 0.1667, 0.1667, 0.2586], ["H", 0.3333, 0.5, 0.2586], ["H", 0.5, 0.8333, 0.2586], ["H", 0.5, 0.3333, 0.2586], ["H", 0.6667, 0.6667, 0.2586], ["H", 0.8333, 0.0, 0.2586], ["H", 0.6667, 0.1667, 0.2586], ["H", 0.8333, 0.5, 0.2586], ["H", 0.0, 0.8333, 0.2586], ["H", 0.0, 0.3333, 0.2586], ["Ga", 0.5707, 0.7229, 0.8235], ["O", 0.0078, 0.0614, 0.865], ["O", 0.2974, 0.9642, 0.9094], ["N", 0.4949, 0.5199, 0.6399], ["Er", 0.4356, 0.7876, 0.7478], ["Ga", 0.9594, 0.4079, 0.8642], ["O", 0.9476, 0.4725, 0.9008], ["O", 0.5018, 0.9966, 0.9638], ["Ga", 0.2032, 0.8617, 0.71], ["N", 0.3561, 0.1814, 0.6408], ["N", 0.6953, 0.8482, 0.9608], ["O", 0.9064, 0.0129, 0.7917], ["O", 0.2927, 0.5516, 0.7437], ["N", 0.3229, 0.3805, 0.6909], ["Er", 0.474, 0.3603, 0.924], ["O", 0.1253, 0.8065, 0.75], ["O", 0.54, 0.4882, 0.746], ["O", 0.578, 0.3885, 0.8091], ["N", 0.0005, 0.996, 0.6422], ["Er", 0.9097, 0.8072, 0.9348], ["O", 0.3215, 0.6684, 0.9627], ["O", 0.9941, 0.4917, 0.9635], ["O", 0.0925, 0.3308, 0.7983], ["O", 0.326, 0.1061, 0.7774], ["Ga", 0.4759, 0.4, 0.8433], ["O", 0.1017, 0.9303, 0.8121], ["N", 0.6027, 0.3629, 0.6892], ["Er", 0.8389, 0.4336, 0.6737], ["N", 0.2335, 0.0397, 0.6953], ["Er", 0.15, 0.1579, 0.7873], ["Ga", 0.3842, 0.8786, 0.8842], ["O", 0.9884, 0.7789, 0.8908], ["O", 0.6808, 0.1378, 0.6951], ["N", 0.3249, 0.699, 0.8997], ["Ga", 0.6913, 0.1568, 0.7349], ["O", 0.498, 0.5098, 0.9619], ["Ga", 0.2195, 0.9078, 0.7849], ["Er", 0.5043, 0.6989, 0.9331], ["O", 0.7077, 0.5215, 0.857], ["O", 0.7708, 0.7925, 0.8397], ["O", 0.8271, 0.1747, 0.637], ["O", 0.8257, 0.642, 0.9645], ["O", 0.0073, 0.5155, 0.6377], ["Ga", 0.1622, 0.6819, 0.6556], ["Er", 0.067, 0.3852, 0.738], ["Er", 0.4874, 0.125, 0.675], ["O", 0.8959, 0.1427, 0.913], ["N", 0.3263, 0.6701, 0.6445], ["Er", 0.5934, 0.1797, 0.868], ["O", 0.8171, 0.9723, 0.6927], ["O", 0.1744, 0.3343, 0.964], ["O", 0.583, 0.2268, 0.9155], ["N", 0.8329, 0.661, 0.7898], ["O", 0.3902, 0.8905, 0.7073], ["O", 0.8185, 0.2059, 0.8569], ["Er", 0.8517, 0.9901, 0.7403], ["Ga", 0.3169, 0.4927, 0.6554], ["Ga", 0.3303, 0.5554, 0.8781], ["Ga", 0.8091, 0.7043, 0.8737], ["Ga", 0.5172, 0.2221, 0.7869], ["N", 0.419, 0.5506, 0.8398], ["Ga", 0.434, 0.0681, 0.937], ["O", 0.5723, 0.726, 0.783], ["O", 0.2781, 0.2567, 0.8284], ["Ga", 0.9259, 0.678, 0.7508], ["O", 0.8576, 0.2424, 0.7583], ["O", 0.6721, 0.3249, 0.638], ["O", 0.4484, 0.5184, 0.9022], ["O", 0.8445, 0.5097, 0.7302], ["N", 0.0923, 0.181, 0.7389], ["Ga", 0.1801, 0.0251, 0.6545], ["Er", 0.8467, 0.2035, 0.8059], ["O", 0.9862, 0.3645, 0.6946], ["Ga", 0.9024, 0.8503, 0.8085], ["Er", 0.9643, 0.1812, 0.6688], ["Ga", 0.7791, 0.513, 0.8194], ["O", 0.8301, 0.1784, 0.9676], ["O", 0.6788, 0.8351, 0.6394], ["Er", 0.8125, 0.3215, 0.9355], ["O", 0.5846, 0.9918, 0.8929], ["N", 0.136, 0.3966, 0.867], ["Er", 0.8267, 0.8009, 0.6672], ["O", 0.5927, 0.2458, 0.7498], ["O", 0.8377, 0.6491, 0.6386], ["Ga", 0.6725, 0.6507, 0.7661], ["O", 0.1414, 0.8203, 0.962], ["O", 0.506, 0.9928, 0.6399], ["N", 0.3742, 0.9795, 0.851], ["O", 0.156, 0.3332, 0.6379], ["Ga", 0.1667, 0.1729, 0.9488], ["O", 0.3507, 0.8459, 0.7892], ["O", 0.6052, 0.9046, 0.8329], ["Ga", 0.0671, 0.2204, 0.889], ["Ga", 0.475, 0.3707, 0.6625], ["Ga", 0.2205, 0.1952, 0.7105], ["Er", 0.5694, 0.8822, 0.6756], ["Ga", 0.6409, 0.4101, 0.7273], ["O", 0.7333, 0.7824, 0.9013], ["Ga", 0.4688, 0.95, 0.8202], ["O", 0.2149, 0.2057, 0.9098], ["O", 0.0751, 0.6961, 0.6895], ["O", 0.4437, 0.2692, 0.8727], ["Ga", 0.8358, 0.0315, 0.9482], ["Ga", 0.2184, 0.3969, 0.8293], ["O", 0.8218, 0.7694, 0.7381], ["Er", 0.7651, 0.9773, 0.8732], ["O", 0.901, 0.4411, 0.8265], ["O", 0.3414, 0.1698, 0.9614], ["N", 0.0004, 0.0135, 0.9618], ["O", 0.1773, 0.8503, 0.6376], ["Er", 0.2162, 0.0523, 0.8676], ["O", 0.6065, 0.1438, 0.8092], ["O", 0.5338, 0.7154, 0.7087], ["Er", 0.1446, 0.6599, 0.9315], ["O", 0.6448, 0.9783, 0.7493], ["O", 0.6598, 0.3371, 0.9651], ["Ga", 0.4189, 0.525, 0.7196]]}, "structure_after_r2scan": {"lattice_angstrom": [[9.228, 5.328, 0.0], [-9.228, 5.328, 0.0], [0.0, 0.0, 45.519]], "sites_fractional": [["Si", 0.9989, 0.4995, 0.6015], ["Si", 0.1687, 0.835, 0.6007], ["Si", 0.0008, 0.997, 0.6032], ["Si", 0.1657, 0.3306, 0.6011], ["Si", 0.3328, 0.6647, 0.6047], ["Si", 0.3417, 0.171, 0.6028], ["Si", 0.5027, 0.5036, 0.6022], ["Si", 0.6691, 0.8321, 0.6032], ["Si", 0.5022, 0.9973, 0.6044], ["Si", 0.6663, 0.3311, 0.6009], ["Si", 0.8346, 0.6618, 0.6018], ["Si", 0.8326, 0.1698, 0.6023], ["C", 0.1682, 0.6669, 0.589], ["C", 0.3374, 0.0009, 0.5889], ["C", 0.1687, 0.1646, 0.589], ["C", 0.3328, 0.5002, 0.5887], ["C", 0.5005, 0.8306, 0.5902], ["C", 0.5025, 0.3364, 0.5878], ["C", 0.6701, 0.6683, 0.5883], ["C", 0.8348, 0.0014, 0.5898], ["C", 0.665, 0.1631, 0.5884], ["C", 0.8336, 0.4971, 0.5874], ["C", 0.0007, 0.8319, 0.5881], ["C", 0.0003, 0.3335, 0.5881], ["Si", 0.1672, 0.6666, 0.547], ["Si", 0.3347, 0.0006, 0.5471], ["Si", 0.167, 0.1659, 0.5471], ["Si", 0.3333, 0.5005, 0.5471], ["Si", 0.4999, 0.8326, 0.5477], ["Si", 0.5001, 0.3339, 0.5467], ["Si", 0.6672, 0.667, 0.547], ["Si", 0.8336, 0.0002, 0.5474], ["Si", 0.6659, 0.1653, 0.5469], ["Si", 0.8332, 0.4994, 0.5465], ["Si", 0.9999, 0.8333, 0.5468], ["Si", 0.9997, 0.3333, 0.5467], ["C", 0.1667, 0.5, 0.533], ["C", 0.3333, 0.8333, 0.533], ["C", 0.1667, 1.0, 0.533], ["C", 0.3333, 0.3333, 0.533], ["C", 0.5, 0.6667, 0.533], ["C", 0.5, 0.1667, 0.533], ["C", 0.6667, 0.5, 0.533], ["C", 0.8333, 0.8333, 0.533], ["C", 0.6667, 1.0, 0.533], ["C", 0.8333, 0.3333, 0.533], ["C", 0.0, 0.6667, 0.533], ["C", 0.0, 0.1667, 0.533], ["Si", 0.1667, 0.5, 0.4914], ["Si", 0.3333, 0.8333, 0.4914], ["Si", 0.1667, 1.0, 0.4914], ["Si", 0.3333, 0.3333, 0.4914], ["Si", 0.5, 0.6667, 0.4914], ["Si", 0.5, 0.1667, 0.4914], ["Si", 0.6667, 0.5, 0.4914], ["Si", 0.8333, 0.8333, 0.4914], ["Si", 0.6667, 1.0, 0.4914], ["Si", 0.8333, 0.3333, 0.4914], ["Si", 0.0, 0.6667, 0.4914], ["Si", 0.0, 0.1667, 0.4914], ["C", 0.1667, 0.6667, 0.4776], ["C", 0.3333, 0.0, 0.4776], ["C", 0.1667, 0.1667, 0.4776], ["C", 0.3333, 0.5, 0.4776], ["C", 0.5, 0.8333, 0.4776], ["C", 0.5, 0.3333, 0.4776], ["C", 0.6667, 0.6667, 0.4776], ["C", 0.8333, 0.0, 0.4776], ["C", 0.6667, 0.1667, 0.4776], ["C", 0.8333, 0.5, 0.4776], ["C", 0.0, 0.8333, 0.4776], ["C", 0.0, 0.3333, 0.4776], ["Si", 0.1667, 0.6667, 0.4361], ["Si", 0.3333, 0.0, 0.4361], ["Si", 0.1667, 0.1667, 0.4361], ["Si", 0.3333, 0.5, 0.4361], ["Si", 0.5, 0.8333, 0.4361], ["Si", 0.5, 0.3333, 0.4361], ["Si", 0.6667, 0.6667, 0.4361], ["Si", 0.8333, 0.0, 0.4361], ["Si", 0.6667, 0.1667, 0.4361], ["Si", 0.8333, 0.5, 0.4361], ["Si", 0.0, 0.8333, 0.4361], ["Si", 0.0, 0.3333, 0.4361], ["C", 1.0, 0.5, 0.4224], ["C", 0.1667, 0.8333, 0.4224], ["C", 0.0, 0.0, 0.4224], ["C", 0.1667, 0.3333, 0.4224], ["C", 0.3333, 0.6667, 0.4224], ["C", 0.3333, 0.1667, 0.4224], ["C", 0.5, 0.5, 0.4224], ["C", 0.6667, 0.8333, 0.4224], ["C", 0.5, 1.0, 0.4224], ["C", 0.6667, 0.3333, 0.4224], ["C", 0.8333, 0.6667, 0.4224], ["C", 0.8333, 0.1667, 0.4224], ["Si", 1.0, 0.5, 0.3808], ["Si", 0.1667, 0.8333, 0.3808], ["Si", 0.0, 0.0, 0.3808], ["Si", 0.1667, 0.3333, 0.3808], ["Si", 0.3333, 0.6667, 0.3808], ["Si", 0.3333, 0.1667, 0.3808], ["Si", 0.5, 0.5, 0.3808], ["Si", 0.6667, 0.8333, 0.3808], ["Si", 0.5, 1.0, 0.3808], ["Si", 0.6667, 0.3333, 0.3808], ["Si", 0.8333, 0.6667, 0.3808], ["Si", 0.8333, 0.1667, 0.3808], ["C", 0.1667, 0.6667, 0.3669], ["C", 0.3333, 0.0, 0.3669], ["C", 0.1667, 0.1667, 0.3669], ["C", 0.3333, 0.5, 0.3669], ["C", 0.5, 0.8333, 0.3669], ["C", 0.5, 0.3333, 0.3669], ["C", 0.6667, 0.6667, 0.3669], ["C", 0.8333, 0.0, 0.3669], ["C", 0.6667, 0.1667, 0.3669], ["C", 0.8333, 0.5, 0.3669], ["C", 0.0, 0.8333, 0.3669], ["C", 0.0, 0.3333, 0.3669], ["H", 0.1667, 0.6667, 0.3434], ["H", 0.3333, 0.0, 0.3434], ["H", 0.1667, 0.1667, 0.3434], ["H", 0.3333, 0.5, 0.3434], ["H", 0.5, 0.8333, 0.3434], ["H", 0.5, 0.3333, 0.3434], ["H", 0.6667, 0.6667, 0.3434], ["H", 0.8333, 0.0, 0.3434], ["H", 0.6667, 0.1667, 0.3434], ["H", 0.8333, 0.5, 0.3434], ["H", 0.0, 0.8333, 0.3434], ["H", 0.0, 0.3333, 0.3434], ["Si", 0.9993, 0.5015, 0.9988], ["Si", 0.1611, 0.8328, 0.9987], ["Si", 0.9983, 0.0009, 0.0003], ["Si", 0.1684, 0.3363, 0.9994], ["Si", 0.3304, 0.6689, 0.9986], ["Si", 0.3367, 0.1673, 0.0007], ["Si", 0.4991, 0.5036, 0.9987], ["Si", 0.6712, 0.8353, 0.9981], ["Si", 0.5, 0.9984, 0.0002], ["Si", 0.6639, 0.3372, 0.0006], ["Si", 0.8294, 0.6607, 0.0002], ["Si", 0.8318, 0.1706, 0.0026], ["C", 0.1647, 0.6682, 0.0128], ["C", 0.3318, 0.9988, 0.013], ["C", 0.1685, 0.1675, 0.0131], ["C", 0.3327, 0.5031, 0.0129], ["C", 0.5011, 0.8325, 0.0128], ["C", 0.4975, 0.336, 0.0136], ["C", 0.6656, 0.6668, 0.0133], ["C", 0.8332, 0.0027, 0.0141], ["C", 0.6636, 0.1684, 0.0142], ["C", 0.8336, 0.4984, 0.0143], ["C", 0.9966, 0.8329, 0.0133], ["C", 0.0019, 0.3366, 0.0135], ["Si", 0.1661, 0.6668, 0.0547], ["Si", 0.3327, 0.9994, 0.0551], ["Si", 0.1672, 0.1668, 0.0552], ["Si", 0.3334, 0.5009, 0.0548], ["Si", 0.5004, 0.8326, 0.0547], ["Si", 0.4994, 0.3341, 0.0553], ["Si", 0.666, 0.6667, 0.0548], ["Si", 0.8329, 0.9997, 0.0554], ["Si", 0.6659, 0.167, 0.0555], ["Si", 0.8338, 0.4996, 0.0554], ["Si", 0.9993, 0.833, 0.055], ["Si", 0.0009, 0.3347, 0.0552], ["C", 0.1667, 0.5, 0.069], ["C", 0.3333, 0.8333, 0.069], ["C", 0.1667, 1.0, 0.069], ["C", 0.3333, 0.3333, 0.069], ["C", 0.5, 0.6667, 0.069], ["C", 0.5, 0.1667, 0.069], ["C", 0.6667, 0.5, 0.069], ["C", 0.8333, 0.8333, 0.069], ["C", 0.6667, 1.0, 0.069], ["C", 0.8333, 0.3333, 0.069], ["C", 0.0, 0.6667, 0.069], ["C", 0.0, 0.1667, 0.069], ["Si", 0.1667, 0.5, 0.1106], ["Si", 0.3333, 0.8333, 0.1106], ["Si", 0.1667, 1.0, 0.1106], ["Si", 0.3333, 0.3333, 0.1106], ["Si", 0.5, 0.6667, 0.1106], ["Si", 0.5, 0.1667, 0.1106], ["Si", 0.6667, 0.5, 0.1106], ["Si", 0.8333, 0.8333, 0.1106], ["Si", 0.6667, 1.0, 0.1106], ["Si", 0.8333, 0.3333, 0.1106], ["Si", 0.0, 0.6667, 0.1106], ["Si", 0.0, 0.1667, 0.1106], ["C", 0.1667, 0.6667, 0.1245], ["C", 0.3333, 0.0, 0.1245], ["C", 0.1667, 0.1667, 0.1245], ["C", 0.3333, 0.5, 0.1245], ["C", 0.5, 0.8333, 0.1245], ["C", 0.5, 0.3333, 0.1245], ["C", 0.6667, 0.6667, 0.1245], ["C", 0.8333, 0.0, 0.1245], ["C", 0.6667, 0.1667, 0.1245], ["C", 0.8333, 0.5, 0.1245], ["C", 0.0, 0.8333, 0.1245], ["C", 0.0, 0.3333, 0.1245], ["Si", 0.1667, 0.6667, 0.166], ["Si", 0.3333, 0.0, 0.166], ["Si", 0.1667, 0.1667, 0.166], ["Si", 0.3333, 0.5, 0.166], ["Si", 0.5, 0.8333, 0.166], ["Si", 0.5, 0.3333, 0.166], ["Si", 0.6667, 0.6667, 0.166], ["Si", 0.8333, 0.0, 0.166], ["Si", 0.6667, 0.1667, 0.166], ["Si", 0.8333, 0.5, 0.166], ["Si", 0.0, 0.8333, 0.166], ["Si", 0.0, 0.3333, 0.166], ["C", 1.0, 0.5, 0.1797], ["C", 0.1667, 0.8333, 0.1797], ["C", 0.0, 0.0, 0.1797], ["C", 0.1667, 0.3333, 0.1797], ["C", 0.3333, 0.6667, 0.1797], ["C", 0.3333, 0.1667, 0.1797], ["C", 0.5, 0.5, 0.1797], ["C", 0.6667, 0.8333, 0.1797], ["C", 0.5, 1.0, 0.1797], ["C", 0.6667, 0.3333, 0.1797], ["C", 0.8333, 0.6667, 0.1797], ["C", 0.8333, 0.1667, 0.1797], ["Si", 1.0, 0.5, 0.2213], ["Si", 0.1667, 0.8333, 0.2213], ["Si", 0.0, 0.0, 0.2213], ["Si", 0.1667, 0.3333, 0.2213], ["Si", 0.3333, 0.6667, 0.2213], ["Si", 0.3333, 0.1667, 0.2213], ["Si", 0.5, 0.5, 0.2213], ["Si", 0.6667, 0.8333, 0.2213], ["Si", 0.5, 1.0, 0.2213], ["Si", 0.6667, 0.3333, 0.2213], ["Si", 0.8333, 0.6667, 0.2213], ["Si", 0.8333, 0.1667, 0.2213], ["C", 0.1667, 0.6667, 0.2351], ["C", 0.3333, 0.0, 0.2351], ["C", 0.1667, 0.1667, 0.2351], ["C", 0.3333, 0.5, 0.2351], ["C", 0.5, 0.8333, 0.2351], ["C", 0.5, 0.3333, 0.2351], ["C", 0.6667, 0.6667, 0.2351], ["C", 0.8333, 0.0, 0.2351], ["C", 0.6667, 0.1667, 0.2351], ["C", 0.8333, 0.5, 0.2351], ["C", 0.0, 0.8333, 0.2351], ["C", 0.0, 0.3333, 0.2351], ["H", 0.1667, 0.6667, 0.2586], ["H", 0.3333, 0.0, 0.2586], ["H", 0.1667, 0.1667, 0.2586], ["H", 0.3333, 0.5, 0.2586], ["H", 0.5, 0.8333, 0.2586], ["H", 0.5, 0.3333, 0.2586], ["H", 0.6667, 0.6667, 0.2586], ["H", 0.8333, 0.0, 0.2586], ["H", 0.6667, 0.1667, 0.2586], ["H", 0.8333, 0.5, 0.2586], ["H", 0.0, 0.8333, 0.2586], ["H", 0.0, 0.3333, 0.2586], ["Ga", 0.5731, 0.7022, 0.8238], ["O", 0.0196, 0.0379, 0.8659], ["O", 0.2958, 0.9428, 0.9096], ["N", 0.4981, 0.5126, 0.6396], ["Er", 0.4422, 0.7773, 0.7479], ["Ga", 0.9527, 0.3726, 0.8611], ["O", 0.8764, 0.3997, 0.8942], ["O", 0.4995, 0.9925, 0.9644], ["Ga", 0.2089, 0.8521, 0.7111], ["N", 0.3562, 0.1708, 0.6409], ["N", 0.6923, 0.842, 0.9601], ["O", 0.9108, 0.9969, 0.7914], ["O", 0.2983, 0.5452, 0.7428], ["N", 0.3261, 0.3713, 0.6908], ["Er", 0.4779, 0.3541, 0.9271], ["O", 0.1314, 0.7964, 0.7507], ["O", 0.5505, 0.4832, 0.7442], ["O", 0.5831, 0.3658, 0.8085], ["N", 0.0006, 0.9873, 0.6418], ["Er", 0.9004, 0.8025, 0.9357], ["O", 0.3222, 0.6708, 0.9623], ["O", 0.997, 0.4995, 0.9619], ["O", 0.0996, 0.3095, 0.7991], ["O", 0.3316, 0.0934, 0.7776], ["Ga", 0.4904, 0.3886, 0.8436], ["O", 0.107, 0.916, 0.8115], ["N", 0.6043, 0.3426, 0.6888], ["Er", 0.8209, 0.365, 0.6702], ["N", 0.2314, 0.026, 0.6952], ["Er", 0.1528, 0.1378, 0.788], ["Ga", 0.3972, 0.872, 0.884], ["O", 0.9705, 0.7216, 0.8985], ["O", 0.6804, 0.1297, 0.6933], ["N", 0.3221, 0.6874, 0.899], ["Ga", 0.6973, 0.1428, 0.7338], ["O", 0.4964, 0.5077, 0.9624], ["Ga", 0.2287, 0.8953, 0.7852], ["Er", 0.4983, 0.6867, 0.934], ["O", 0.7118, 0.5064, 0.855], ["O", 0.7775, 0.776, 0.8408], ["O", 0.8356, 0.188, 0.6386], ["O", 0.8257, 0.6414, 0.9649], ["O", 0.9973, 0.5067, 0.6381], ["Ga", 0.1568, 0.6682, 0.6561], ["Er", 0.0783, 0.3669, 0.7365], ["Er", 0.4723, 0.1049, 0.6768], ["O", 0.8985, 0.1169, 0.911], ["N", 0.3191, 0.6554, 0.6442], ["Er", 0.6172, 0.178, 0.8729], ["O", 0.8273, 0.972, 0.6924], ["O", 0.1754, 0.3303, 0.9634], ["O", 0.5749, 0.2097, 0.9181], ["N", 0.8359, 0.648, 0.7896], ["O", 0.4013, 0.8919, 0.7091], ["O", 0.8191, 0.1717, 0.8526], ["Er", 0.8646, 0.9838, 0.7395], ["Ga", 0.3228, 0.4847, 0.6557], ["Ga", 0.3309, 0.5402, 0.8791], ["Ga", 0.8098, 0.6791, 0.8757], ["Ga", 0.5251, 0.2031, 0.7854], ["N", 0.4231, 0.53, 0.8406], ["Ga", 0.4201, 0.0541, 0.9384], ["O", 0.5763, 0.7138, 0.7831], ["O", 0.284, 0.2356, 0.8297], ["Ga", 0.9321, 0.6676, 0.751], ["O", 0.8677, 0.2198, 0.7559], ["O", 0.6611, 0.3242, 0.6364], ["O", 0.4479, 0.5061, 0.904], ["O", 0.8492, 0.495, 0.7327], ["N", 0.105, 0.1685, 0.7403], ["Ga", 0.1793, 0.0124, 0.6542], ["Er", 0.8549, 0.1869, 0.8036], ["O", 0.9898, 0.3369, 0.6944], ["Ga", 0.9069, 0.8352, 0.8092], ["Er", 0.9793, 0.1694, 0.6666], ["Ga", 0.7835, 0.4944, 0.8176], ["O", 0.8277, 0.1762, 0.9661], ["O", 0.6786, 0.8338, 0.6399], ["Er", 0.8073, 0.3253, 0.9377], ["O", 0.5971, 0.9819, 0.8935], ["N", 0.1361, 0.3781, 0.8671], ["Er", 0.8221, 0.7934, 0.6662], ["O", 0.5976, 0.2308, 0.7479], ["O", 0.8376, 0.6544, 0.6373], ["Ga", 0.6797, 0.643, 0.7654], ["O", 0.1502, 0.8307, 0.9625], ["O", 0.5078, 0.9892, 0.641], ["N", 0.3977, 0.9856, 0.8516], ["O", 0.1592, 0.3265, 0.6376], ["Ga", 0.1648, 0.1671, 0.9486], ["O", 0.3608, 0.835, 0.7895], ["O", 0.5985, 0.8757, 0.8356], ["Ga", 0.0706, 0.1998, 0.8887], ["Ga", 0.4956, 0.3633, 0.6593], ["Ga", 0.2311, 0.1886, 0.7109], ["Er", 0.583, 0.8875, 0.6775], ["Ga", 0.6503, 0.4009, 0.7263], ["O", 0.7344, 0.766, 0.9008], ["Ga", 0.4822, 0.9425, 0.8207], ["O", 0.2249, 0.1983, 0.91], ["O", 0.0884, 0.6864, 0.6915], ["O", 0.4613, 0.2642, 0.8739], ["Ga", 0.8317, 0.0262, 0.9475], ["Ga", 0.2252, 0.3767, 0.8301], ["O", 0.8315, 0.7642, 0.7382], ["Er", 0.7703, 0.9574, 0.8723], ["O", 0.9009, 0.4153, 0.8233], ["O", 0.3399, 0.1662, 0.9618], ["N", 0.9974, 0.0109, 0.9617], ["O", 0.1744, 0.8393, 0.6378], ["Er", 0.246, 0.0654, 0.8665], ["O", 0.6195, 0.1192, 0.8036], ["O", 0.5387, 0.7094, 0.7075], ["Er", 0.1532, 0.6812, 0.9316], ["O", 0.6525, 0.9605, 0.7451], ["O", 0.6551, 0.3439, 0.965], ["Ga", 0.4254, 0.5186, 0.7185]]}, "definitions": "The barrier for holes is the channel's valence edge less the insulator's, and that for electrons is the insulator's conduction edge less the channel's. By our own rule, the glass's valence edge passes over one filled level for every 20 anions, which in oxides usually puts it 0.2 to 0.7 eV under the highest, and with nitrogen can put it further. Its conduction edge passes over up to as many empty levels that are spread over fewer than ten atoms.", "run_times": ["r²SCAN and HSE06 on the channel's crystal in our DFT code (8 atoms): 8 s on 16 vCPUs (Intel Xeon).", "melt, quench and vibrations of the glass with PET-MAD, 6 runs (118 atoms): 2,318 to 2,436 s each on 4 vCPUs (AMD EPYC).", "r²SCAN relaxation of the glass in our DFT code, 6 runs (118 atoms): 229 to 570 s each on 16 vCPUs (AMD EPYC, Intel Xeon).", "levels of the glass in our DFT code, once with HSE06 and twice with dielectric-dependent PBE0, 6 runs (118 atoms): 442 to 750 s each on 16 vCPUs (AMD EPYC, Intel Xeon).", "melt and quench of the insulator on the channel with PET-MAD, 10 runs (285 atoms): 1,213 to 3,569 s each on 16 vCPUs (AMD EPYC).", "r²SCAN relaxation of the stack in our DFT code, 10 runs (381 atoms): 244 to 696 s each on 16 vCPUs (AMD EPYC, Intel Xeon)."]}